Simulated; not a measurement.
{"formula": "ScRuCuAl", "space_group": "Pmmm", "property": "optical response and colour of a metal", "method": {"name": "r²SCAN", "program": "dft", "known_error": "In our tests on 21 metals, its reflectance near 633 nm missed the measured one by 4 percentage points in the median, but by 19 to 28 in copper, TiN and AuAl₂, and in an earlier test by 38 in VN."}, "notes": ["The spectrum is that of independent particles, without local fields or spin–orbit coupling. The free electrons' damping isn't calculated, but taken as 0.1 eV. The transitions between bands are smeared by 0.1 eV, and their lifetimes, which would smooth peaks and dips, are left out.", "A reflectance is a flat surface's at normal incidence, and the colour is that of its mirror reflection in daylight. They and ε are means over polarisations. The film is free-standing and has that mean ε, and the sunlight is AM1.5G. The sphere is far smaller than the wavelength, and a value for a range is a mean over photon energy. The dip is the lowest clear local minimum from 390 to 750 nm, and its place is only rough.", "r²SCAN puts the filled d bands of Cu too high, so any transitions from them begin too low, in a true metal by some tenths of an eV.", "The lowest plasmon is taken as the first energy at which ε₁ rises through zero with an ε₂ under 2, or under 5 if that zero is sharp. The strongest peak of energy loss can lie far higher. Over 8 eV ε₁ often grazes zero, so the plasmon can be many eV wide, and another zero could have counted. Its energy hasn't been tested against measurement."], "values": {"unscreened_plasma_energy_of_free_electrons_eV": 5.59, "least_unscreened_plasma_energy_over_polarisations_eV": 4.69, "polarisation_of_plasmon_and_onset": "along c", "lowest_plasmon_eV": 16.6, "interband_onset_eV": null, "reflectance_percent": {"450 nm": 43, "550 nm": 49, "633 nm": 51, "650 nm": 50}, "permittivity_at_633_nm": {"ε1": 2.7, "ε2": 16}, "dip_in_reflectance": {"wavelength_nm": 480, "reflectance_percent": 42}, "interband_ε2": {"0.5 eV": 19, "0.75 eV": 22, "1 eV": 23, "1.25 eV": 21, "1.5 eV": 16, "2 eV": 16, "3 eV": 13, "5 eV": 9.4}, "colour_CIELAB": {"L*": 75, "a*": 2, "b*": 6, "C*": 7}, "sunlight_absorbed_by_an_opaque_piece_percent": 44, "daylight_through_a_10_nm_film_percent": 29, "width_of_hyperbolic_range_eV": 0.0, "absorption_of_a_small_sphere_in_water_um2_per_um3": {"400 to 700 nm": 16, "700 to 1350 nm": 6.6}, "mean_interband_ε2_from_800_to_2500_nm": 21}, "structure": {"cell": {"a": 3.202, "b": 4.217, "c": 4.361}, "sites": [["Sc", "1a", 0, 0, 0], ["Ru", "1f", 0.5, 0.5, 0], ["Cu", "1d", 0.5, 0, 0.5], ["Al", "1g", 0, 0.5, 0.5]], "relaxed_in": "r²SCAN", "starting_structure": "a calculated one from the Alexandria database"}, "ground_state": {"method": "r²SCAN", "program": "dft", "energy_above_hull_meV_per_atom": 60, "magnetic_order": "none"}, "notes_on_the_results": {"notes": ["The free electrons' plasma energy is 5.59 eV (4.7 along a, 5.6 along b and 6.3 along c). The plasmon is given for light polarised along c, where the crystal conducts best. That polarisation's ε₁ first rises through zero at 2.38 eV, but with an ε₂ of 6.7 that is too damped to count as a plasmon. The lowest zero that is sharp, or has little loss, is the plasmon at 16.60 eV.", "Up to 8 eV, the mean ε₂ of the transitions between bands has local peaks of 25 at 0.9 eV and 15 at 4.1 eV. For light polarised along c, the ε₂ of the transitions between bands is already over 1 at 0.3 eV, the lowest energy that is looked at, so no onset is given. A clear window, in which it stays under 1 just above the plasmon, is looked for only where the plasmon lies under 5 eV.", "At 633 nm, by axis, ε is 8.9 + 19i along a, 4.6 + 16i along b and −5.5 + 12i along c. Depending on the polarisation, it reflects 48% along a, 47% along b and 57% along c, a contrast of 10 points.", "The absorption of a small sphere of it in water has no strong, clear peak between 0.5 and 5 eV, but rises to 56 μm² per μm³ by 5 eV. The sphere's plasmon needs ε₁ near −3.5 and a small ε₂.", "From 0.94 eV to 2.37 eV, ε₁ is negative for one polarisation and positive for another, and that is the widest of several such stretches. But to count as hyperbolic it has to be larger in size than ε₂ in both, and no such range is 0.05 eV wide. Within that stretch it comes nearest at 1.88 eV, where ε is 8.9 + 18i along a, 3.7 + 14i along b and −6.3 + 13i along c."]}, "run_times": {"this_property": ["r²SCAN single point with independent-particle optics (4 atoms, 980 k-points, 490-point k-mesh for the optics, 54 bands, k·p interpolation between the k-points): 56 s on 4 vCPUs (Intel Xeon)."]}}